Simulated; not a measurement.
{"formula": "BaGaH5", "space_group": "P2_1", "property": "spontaneous polarisation and its reversal", "method": {"name": "r²SCAN, by the Berry phase along a path from a relaxed non-polar structure, at 0 K", "program": "The DFT code, with our own scripts for that structure, the path, the branch and the barrier", "known_error": "In our tests on 22 ferroelectric phases, the polarisation at 0 K was typically 28% from the one measured at finite temperature and usually too high, by half or more in all five with barriers under 5 meV per atom. At worst it was 6.6 times the measured one in SrBi₂Ta₂O₉ and 3.5 times in Sn₂P₂S₆, or 1.9 and 2.3 times other published values, which we took up only after seeing those misses. No measurement tests the barrier or the field."}, "notes": ["The polarisation is the change from the reference, a non-polar structure halfway to the reversed crystal, on the one branch that the Berry phase follows over 6 points of a path from there to the crystal, which are interpolated and not relaxed. It is the charge that this route carries, and one that moves other atoms, or turns whole molecules, can give another size or the opposite sign.", "The reference was relaxed with its symmetry held, and is given with its own axes, origin and order of sites.", "The reference is the top of the path. Another route could be easier.", "The ideal field comes from the path's steepest slope of the energy against the polarisation, with the whole crystal turning over at once. Real crystals switch at far lower fields, by moving the walls between domains, if they don't break down first.", "Of six far references that were found, DFT was given only the one that a learned potential, PET-OMat, chose after relaxing each itself. No value here is the potential's.", "References were sought only in the crystal's primitive cell. An antipolar order that needs a larger cell wasn't tried, and could lie far lower, even below the crystal.", "The remaining notes are on the crystal's structure and ground state.", "The gap in r²SCAN is typically 20 to 30% too narrow, by our tests."], "caution": "Some of these results are doubtful; see the notes after them.", "structure": {"cell": {"a": 4.991, "b": 4.564, "c": 8.623, "beta": 90.03}, "sites": [["Ba", "2a", 0.2491, 0, 0.3375], ["Ga", "2a", 0.2514, 0.0892, 0.8586], ["H", "2a", -0.0037, 0.9839, 0.7627], ["H", "2a", 0.2477, 0.9724, 0.0283], ["H", "2a", 0.2507, 0.4965, 0.5162], ["H", "2a", 0.2513, 0.4359, 0.8415], ["H", "2a", 0.4894, 0.4842, 0.2333]], "relaxed_in": "r²SCAN", "starting_structure": "a calculated one from the Materials Project"}, "values": {"spontaneous_polarisation_μC_per_cm2": 30.4, "switching_barrier_upper_bound_meV_per_atom": 76.2, "polar_well_depth_upper_bound_meV_per_atom": 76.2, "ideal_switching_field_upper_bound_MV_per_cm": 53.9, "its_components_along_the_axes_μC_per_cm2": {"b": 30.4}, "quanta_between_branches_μC_per_cm2": {"b": 37.2}, "shifts_along_the_polarisation_Å": {"Ba": 0.12, "Ga": 0.52, "H1": 0.04, "H2": -0.01, "H3": 0.1, "H4": -0.18, "H5": 0.04}, "reference_band_gap_eV": 2.47, "reference_energy_above_the_crystal_meV_per_atom": 76.2, "reference_structure": {"space_group": "P2_1/m", "cell": {"a": 4.899, "b": 4.17, "c": 9.004, "beta": 91.5}, "sites": [["Ba", "2e", 0.2307, 0.25, 0.334], ["Ga", "2e", 0.2832, 0.25, 0.8581], ["H", "2e", 0.0784, 0.25, 0.7189], ["H", "2e", 0.1878, 0.25, 0.0198], ["H", "2e", 0.5933, 0.25, 0.8176], ["H", "2e", 0.7163, 0.25, 0.1644], ["H", "2e", 0.7393, 0.25, 0.4865]]}}, "ground_state": {"method": "r²SCAN", "program": "dft", "energy_above_hull_meV_per_atom": 0, "magnetic_order": "none"}, "notes_on_the_results": {"notes": ["The shifts of the crystal's sites run from the reference to the crystal, and are measured from the mean of the H atoms. The largest shift in any direction is 0.60 Å, of H.", "The path has a gap at every point that was calculated.", "Another reference, in space group Pmmn, lies 77.7 meV per atom above the crystal. Its unrelaxed path's barrier is 77.7 meV per atom. It gives the same polarisation.", "The search went on to far references, which take a large shear, or a shift of over 1.2 Å for some atom or 0.56 Å as a root mean square. Their paths' values are printed only for comparison, since a real crystal may well not switch by so long a route.", "A far one, in space group Cmcm, lies 164 meV per atom above the crystal. Its unrelaxed path's barrier is 176 meV per atom, and it carries 25.4 μC/cm².", "The remaining notes are on the crystal's structure and ground state.", "The crystal's structure is within 0.1 Å of space group Pmn2_1."]}, "run_times": {"this_property": ["r²SCAN relaxation, 5 runs (14 atoms, 48 k-points): from 9 s (2 steps) to 26 s (13 steps) on 4 vCPUs (AMD EPYC), summing to 78 s.", "r²SCAN relaxation, 3 runs (14 atoms): from 6 s (144 k-points, 3 steps) to 7 s (210 k-points, 2 steps) on 16 vCPUs (AMD EPYC), summing to 19 s.", "r²SCAN single point (14 atoms, 192 k-points): 13 s on 4 vCPUs (AMD EPYC).", "r²SCAN single point with band energies, 3 runs (14 atoms): from 6 s (48 k-points, bands at 121 k-points) to 8 s (189 k-points, bands at 126 k-points) on 16 vCPUs (AMD EPYC), summing to 20 s.", "r²SCAN single point with band energies, 9 runs (14 atoms): from 7 s (48 k-points, bands at 13 k-points) to 11 s (189 k-points, bands at 18 k-points) on 4 vCPUs (AMD EPYC), summing to 77 s.", "r²SCAN single point with Berry-phase polarisation, 5 runs (14 atoms, 224 k-points): 15 to 25 s each on 4 vCPUs (AMD EPYC), summing to 1.7 min.", "r²SCAN single point with Berry-phase polarisation, 17 runs (14 atoms): from 8 s (224 k-points) to 21 s (648 k-points) on 16 vCPUs (AMD EPYC), summing to 4.4 min.", "The learned potential PET-OMat, screening of polarisation-switching paths (14 atoms, 6 paths): 44 s on 4 vCPUs (AMD EPYC).", "Together these used 1.7 vCPU-hours."]}}